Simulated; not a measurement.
{"formula": "Co3GaGe2", "space_group": "P6/mmm", "property": "surface energy and work function", "of": {"face": "(1 0 -1 1)", "termination": "half a plane of Co, with Ge at 0.96 Å beneath it as cut"}, "method": {"name": "r²SCAN on a slab", "program": "dft", "known_error": "In our r²SCAN tests on four faces of Fe and Ni, work functions were 0.25 to 1.0 eV too low, and Fe's mean surface energy matched measurement; other magnets' are untested."}, "notes": ["The slab was started in the crystal's magnetic order, and no other was tried at the face.", "The surface stress is rough: in our test on one face of a metal, it went from 0.8 to 1.9 N/m with the mesh and the thickness.", "The moments are sizes, for each element's outermost atoms, however deep those lie. Each is within a sphere whose radius is about 0.4 of its atom's shortest bond, so a change in that bond at the face changes the value by that alone.", "The cut leaves half of one plane on each side, and a face that ends in a whole plane can have very different values.", "The slab is bare and stoichiometric. A learned potential (PET-OMat) chose its cut and starting positions, from which r²SCAN relaxed it. A reconstruction may have been missed, and no other thickness was tried.", "The remaining notes are on the crystal's structure and ground state.", "r²SCAN puts the magnetic metals Cr, Fe and Co too low in energy beside many of their compounds, so one that has been made can seem unstable, most of all where that element is among its competing phases.", "r²SCAN can give a metal moments that are too large, or that the real one lacks, and can choose the wrong order."], "caution": "Some of these results are doubtful; see the notes after them.", "structure": {"cell": {"a": 4.969, "c": 3.853}, "sites": [["Co", "3f", 0.5, 0, 0], ["Ga", "1a", 0, 0, 0], ["Ge", "2d", "1/3", "2/3", 0.5]], "relaxed_in": "r²SCAN", "starting_structure": "a calculated one, made by putting other elements into a structure from the Materials Project or the Crystallography Open Database and relaxing it with the learned potential PET-OMat", "slab": {"atoms": 48, "thickness_A": 11.5, "surface_cell": {"a": 5.0, "b": 11.51, "gamma": 90.9}}}, "values": {"surface_energy_J_per_m2": 1.8, "work_function_eV": 4.4, "tensile_surface_stress_averaged_over_directions_N_per_m": 1.0, "outer_atoms_move_out_from_slab_middle_A": {"Co": -0.12}, "moment_within_spheres_of_topmost_atoms_μB": {"Co": {"least": 1.55, "greatest": 1.86}}, "their_moment_within_spheres_in_the_crystal_μB": {"Co": {"least": 0.57, "greatest": 0.92}}}, "ground_state": {"method": "r²SCAN", "program": "dft", "energy_above_hull_meV_per_atom": 10, "magnetic_order": "antiferromagnetic"}, "notes_on_the_results": {"notes": ["Those differ slightly, which adds to the error of any difference between the runs, and can by itself fail a check.", "The cut breaks 20.9 Co–Ge (2.40 Å), 7.0 Co–Co (2.45 to 2.50 Å) and 7.0 Co–Ga (2.45 to 2.50 Å) bonds per nm², for the two new faces together.", "Another cut of this face gives 1.83 J/m², as the mean of its two sides.", "Another cut of this face gives 1.82 J/m².", "The remaining notes are on the crystal's structure and ground state.", "In its magnetic order, a distortion strains the crystal by up to 1.2% and shifts atoms by up to 0.02 Å, which is averaged out in the structure that is given."]}, "run_times": {"this_property": ["The learned potential PET-OMat, first guess at the structure, which DFT may not use (12 atoms): 7 s on 4 vCPUs (AMD EPYC).", "The learned potential PET-OMat, screening and relaxations of candidate slabs, 3 runs (at most 96 atoms): from 61 s (1 face) to 2.4 min (11 faces) on 16 vCPUs (AMD EPYC), summing to 4.5 min.", "r²SCAN relaxation in a fixed cell (24 atoms, 64 k-points, spin-polarised, cell with vacuum, 4 steps): 8.6 min on 16 vCPUs (AMD EPYC).", "r²SCAN single point, 10 runs (spin-polarised): from 29 s (12 atoms, 1,296 k-points) to 9.2 min (48 atoms, 55 k-points, cell with vacuum) on 16 vCPUs (AMD EPYC), summing to 37 min.", "r²SCAN relaxation in a fixed cell, 6 runs (spin-polarised, cell with vacuum): from 89 s (24 atoms, 64 k-points, 4 steps) to 8.7 min (48 atoms, 32 k-points, 6 steps) on 16 vCPUs (AMD EPYC), summing to 32 min.", "Together these used 22 vCPU-hours.", "These runs were for 7 cuts of its faces together."]}}